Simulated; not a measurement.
{"formula": "Pd3AgAu4", "space_group": "I4/mmm", "property": "optical response and colour of a metal", "method": {"name": "r²SCAN", "program": "dft", "known_error": "In our tests on 21 metals, its reflectance near 633 nm missed the measured one by 4 percentage points in the median, but by 19 to 28 in copper, TiN and AuAl₂, and in an earlier test by 38 in VN."}, "notes": ["The spectrum is that of independent particles, without local fields or spin–orbit coupling. The free electrons' damping isn't calculated, but taken as 0.1 eV. The transitions between bands are smeared by 0.1 eV, and their lifetimes, which would smooth peaks and dips, are left out.", "A reflectance is a flat surface's at normal incidence, and the colour is that of its mirror reflection in daylight. They and ε are means over polarisations. The film is free-standing and has that mean ε, and the sunlight is AM1.5G. The sphere is far smaller than the wavelength, and a value for a range is a mean over photon energy.", "r²SCAN puts the filled d bands of Au too high, so any transitions from them begin too low, in a true metal by some tenths of an eV.", "The lowest plasmon is taken as the first energy at which ε₁ rises through zero with an ε₂ under 2, or under 5 if that zero is sharp."], "structure": {"cell": {"a": 4.061, "c": 15.941}, "sites": [["Pd", "2a", 0, 0, 0], ["Pd", "4e", 0, 0, 0.2498], ["Ag", "2b", 0, 0, 0.5], ["Au", "8g", 0, 0.5, 0.1267]], "relaxed_in": "r²SCAN", "starting_structure": "a calculated one from the Open Quantum Materials Database"}, "values": {"unscreened_plasma_energy_of_free_electrons_eV": 5.42, "least_unscreened_plasma_energy_over_polarisations_eV": 4.79, "polarisation_of_plasmon_and_onset": "across c", "lowest_plasmon_eV": null, "interband_onset_eV": null, "reflectance_percent": {"450 nm": 50, "550 nm": 57, "633 nm": 62, "650 nm": 63}, "permittivity_at_633_nm": {"ε1": -8.2, "ε2": 15}, "interband_ε2": {"0.5 eV": 108, "0.75 eV": 35, "1 eV": 28, "1.25 eV": 23, "1.5 eV": 21, "2 eV": 15, "3 eV": 11, "5 eV": 4.8}, "plasmonic_quality_−ε1/ε2_at_633_nm": 0.54, "colour_CIELAB": {"L*": 80, "a*": 2, "b*": 7, "C*": 7}, "sunlight_absorbed_by_an_opaque_piece_percent": 34, "daylight_through_a_10_nm_film_percent": 31, "width_of_hyperbolic_range_eV": 0.0, "absorption_of_a_small_sphere_in_water_um2_per_um3": {"400 to 700 nm": 21, "700 to 1350 nm": 5.0}, "mean_interband_ε2_from_800_to_2500_nm": 35}, "ground_state": {"method": "r²SCAN", "program": "dft", "energy_above_hull_meV_per_atom": 4, "magnetic_order": "none"}, "notes_on_the_results": {"notes": ["The free electrons' plasma energy is 5.42 eV (5.7 across c and 4.8 along c). The plasmon is given for light polarised across c, where the crystal conducts best. That polarisation's ε₁ first rises through zero at 6.75 eV, but with an ε₂ of 3.6 that is too damped to count as a plasmon. With such a loss a zero counts only if its width is under a fifth of its energy, and this one's width is more than that energy. That polarisation has no plasmon up to 24 eV.", "For light polarised across c, the ε₂ of the transitions between bands is already over 1 at 0.3 eV, the lowest energy that is looked at, so no onset is given.", "The absorption of a small sphere of it in water has no strong, clear peak between 0.5 and 5 eV, but rises to 88 μm² per μm³ by 5 eV. The sphere's plasmon needs ε₁ near −3.5 and a small ε₂.", "From 5.70 eV to 6.74 eV, ε₁ is negative for one polarisation and positive for another. But to count as hyperbolic it has to be larger in size than ε₂ in both, and no such range is 0.05 eV wide. Within that stretch it comes nearest at 6.32 eV, where ε is −0.31 + 4.0i across c and 0.34 + 3.9i along c."]}, "run_times": {"this_property": ["r²SCAN single point with independent-particle optics (8 atoms, 512 k-points, 130 bands, k·p interpolation between the k-points): 2.0 min on 4 vCPUs (AMD EPYC)."]}}